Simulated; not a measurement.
{"film": "CuAl", "face": "η₂-CuAl(001)", "precursor": "Cu(P(CH3)3)(acac)", "co_reactants": ["AlCl3", "H2"], "abbreviations": {"Hacac": "acetylacetone (enol), C5H8O2", "acac": "acetylacetonate, C5H7O2"}, "about": "A calculated cycle of thermal atomic layer deposition (ALD), in growth on one face of the film itself, so it says nothing of nucleation on another material. Its values are calculated, and use a measurement only where they say so. The precursor and the process may never have been tried, and volatility wasn't calculated. * marks an adsorbed species, (g) a gas and (s) a solid. Formulas show which atoms are joined, and no multiple bonds.", "caveat": "In rev-vdW-DF2's tests of this slab with Cl, CO and an adatom, a finer k-mesh than the energies' moved an energy of adsorption by up to 0.02 eV (1.6%), a wider cell (where the site was the same) by 0.01 eV (1.1%), and more held layers by 0.05 eV (3.6%), where the percentages are of those energies' mean size. The film is taken to be this form of the crystal, though it may grow in another, or be amorphous.", "series": ["Thermal ALD on η₂-CuAl(001) with AlCl3 and then H2, in which the metal's precursor changes", "Thermal ALD on η₂-CuAl(001) from Cu(P(CH3)3)(acac), in which the co-reactant changes", "Thermal ALD from Cu(P(CH3)3)(acac) and AlCl3 and then H2, in which the film or its face changes"], "conditions": "Cu(P(CH3)3)(acac) at 10 Pa for 2 s, then AlCl3 at 100 Pa for 10 s, then H2 at 100 Pa for 10 s, each followed by 5 s in vacuum. Single AlCl3 units are in equilibrium with larger molecules, which are taken to land as such units with no barrier.", "method": {"slab": "The slab was cut from the crystal at rev-vdW-DF2's lattice (a = 12.064, b = 4.085, c = 6.914 Å), and is 11.3 Å thick, with its lowest 70% of atoms held and Al and Cu outermost. That cell is monoclinic, with β = 124.9°. In rev-vdW-DF2 it had the lowest surface energy of 43 endings of 6 low-index faces that aren't polar, each in its smallest cell, at chemical potentials midway between those of the film's equilibria with its two neighbouring solids.", "dft": "Plane-wave PAW DFT in our DFT code. Each adsorbed fragment and each step was calculated alone on a slab about 11 to 14 Å wide. Learned potentials proposed poses and paths, and rev-vdW-DF2 gave the structures and the adsorbates' harmonic vibrations. r²SCAN+rVV10, optB88-vdW and RPBE are single points on those. optB88-vdW is close kin to rev-vdW-DF2, so their agreement shows little. RPBE has no dispersion, and can leave a molecule unbound on those structures, which acts as a false barrier to its landing, so its kinetics means little for bulky precursors.", "network": "The steps were listed by rule: the loss of each ligand, the scissions of small fragments, chosen transfers of H and of ligands, and the ways to volatile products. A step outside that list may be faster. A metal complex or silane that any of our cycles doses is taken only in the pose in which it lands, even where a step makes it on the face. Some have a form that is lower by 0.2 to about 2 eV, so such a step can be far too slow. A larger ligand breaks down only by the one or two routes that a rough search with the learned potential PET-MAD found easiest, and takes H in one order. That choice matters: for one Ru precursor, adding other cycles' carbon fragments cut the growth 7 to 600 times, and the precursor's own deposition thousands of times. The co-reactant by itself runs on all this cycle's steps, which depend on the precursor's ligands, so its own deposit, and whether growth counts as self-limited, can differ greatly between cycles on one face.", "rates": "Harmonic transition-state theory, on the adsorbates' own modes less a saddle's lowest, with those under 50 cm⁻¹ raised to that, and ideal gases with their full entropy. There's no tunnelling, and equivalent paths count once. Diffusion and a molecule's landing in its adsorbed state are assumed to have no barrier. An atom joins or leaves a solid, with no barrier, as a bare adatom. On a flat face a lone one usually lies well above the solid, so the last ligand may leave more easily at a real step or island. A metal atom can also do so with one of the face's O, as at a kink, and in a further run with one halogen. Either can give etching, which may or may not be real. Where DFT's layers of a compound film's own elements, or of Al or Zn, gather into islands, atoms also pass straight between those and the solids, which can speed etching as well as growth, though a step's values are a lone adatom's. Other atoms first have to leave theirs.", "simulation": "Our own mean-field rate equations, with 15 sites a nm² and nothing fitted to measurements, ran from the clean face for up to 100 cycles. Residues can go on building up for thousands, so even a growth that isn't marked as still changing may later fall, or stop. By-products never return, one with a metal, Si or B but no C or H leaves no faster than its vapour pressure in that functional allows (where it isn't also a reactant, and the calculated solids and 100 Pa of O2 can make it up; RPBE's is often many powers of ten above the others', and can give false etching), and the face keeps its structure. In a cycle, residues stay on top and block the face, and a solid that their chemical potentials favour is only noted. The precursor was also run by itself, on the steps that all its cycles on this face share, and once more with its metal's carbides, nitrides, oxides and phosphides free to grow and one atomic layer of the film within reach. Any carbon of its own can also become graphite, with no barrier, in a third such run, and in no other. In those three its own O, and its N except on a nitride, are crowded as its other fragments are. No other solid has a surface of its own, so the model can miss the growth of an oxide that ends a real window. The cycles ended sooner only where they repeated exactly, or were very slow to integrate. Any others are marked as still changing if their deposit varied by over 5% plus 0.005 atoms a nm² in the last 30, unless they swing. A swing's mean can depend on the time steps. The metal and each calculated compound of the film's two elements can grow, with no barrier to nucleation or to mixing, though a bare metal atom reaches a compound only through its pure solid, and one atomic layer of the earlier film can react in each cycle, or in the whole of a reactant's run by itself. Many windows rest on that depth. Bare foreign adatoms that are under 1e-20 a site name no solid, unless the face also holds islands of them, or bare carbon chains.", "crowding": "A fragment's binding weakens as in DFT's layers of it, or of one with the same two or more atoms other than H, and steeply beyond the densest, which a small cell can make too sharp for a large ligand. Any other, and NH3, is raised by the layer's spreading pressure times its van der Waals footprint, and if it's volatile by at most its binding. Any attraction in DFT's layers is left out, unless single atoms gather into islands. A gas with a calculated vapour pressure counts as volatile above 1e-4 Pa, a sharp switch that can itself start or stop the growth. Only this cycle's own layers lend their curves, so another cycle on this face may crowd the same fragment differently. A molecule that may lie on top of the layer takes almost no room, so one that evaporates slowly can pile up past a layer. A metal complex's saddle is raised as its reactants are, and any other by the mean of its two sides. There are no hydrogen bonds between unlike species, so NH3 and H2O are hindered too much. In 5678 of our rev-vdW-DF2 calculations of a fragment or a saddle in a layer of another, made after this rule was chosen, the mean rise was 0.52 eV, and 0.80 eV by this rule, whose mean error was 0.50 eV (77% of the rises' mean size). 40% of those layers were of O, CO, Cl or F, and 75% on pure metals. A full layer can jam, since a step's products need their whole size in it, which can give a false lack of growth. Growth can be very sensitive to those sizes: making one residue 7% smaller cut one cycle's a hundredfold, and giving fragments that differ only in H their own sizes, in place of one, moved some onsets by over 200 K, in several functionals alike. The model also assumes that H crowds only H, that bare metal atoms crowd only each other, that a co-reactant's own O, N, halogen, Si, B, Al or Zn species crowd only each other (but for O beside a halide or oxide precursor), and that all the rest crowd each other. In DFT's layers those groups do crowd each other. The assumption stands in for a real layer's defects and for reactions on top of it, so the groups' amounts can add up to more than a real face holds. One further run has a single group. Where a layer was calculated in two cells, and its lone fragment binds more strongly in the wider one than in the narrower, that gain is left out, as is any smaller repulsion."}, "checks_against_measurements": ["This model missed our pass mark against published processes (70% of each outcome right, and temperatures within 50 K, better than guessing their median and 75% in order). So did an earlier version, whose cases guided its changes. It ran at its own doses, on flat faces, and is fitted to no case, but wasn't built blind to any. Growth counted, self-limited or not, at any temperature that the paper tried, unless one foreign solid stayed favoured. The figures are rev-vdW-DF2's. Its new cases are too few for a pass. Of 6 processes that grew the metal, it grew it in 3, but all of those are just old cases with one more dose. In 6 that grew an oxide or a nitride, it grew no metal, but nothing else either. For 7 precursors, its temperatures of decomposition were a mean 219 K from the published ones (42% of the absolute temperature; +162 K with its sign), or 120 K (23%; +40 K) if their carbon can become graphite, against 85 K for guessing their median. Many of the published ones are only upper bounds, and one is disputed. On the old cases, which are no test of the changes, it grew the metal in 19 of the 24 that did (RPBE in 4, and rev-vdW-DF2 in 2 if every adsorbate crowds every other), and wrongly in 3 of the 11 that didn't. It was off by 78 K (16%; +58 K) in 18 lowest reported temperatures of growth, against 47 K for guessing, and by 267 K (50%; +255 K) in 8 of decomposition, or 126 K (24%; +37 K) with graphite, against 86 K. Temperatures outside 50 to 650 °C count as those ends, and without graphite 9 of the 15 precursors didn't decompose below 650 °C. Most of the processes that grew the metal burn the ligands of Ru, Rh or Ir, and none confirms the model's growth from a chloride, or of a silicide or an aluminide.", "The model also missed our pass mark on published processes for Co, Cu, Ni, Pt, W and four nitrides, with no silicide or aluminide among them. They were listed beforehand, but the model was then changed after runs on closely related cycles, and a few weren't calculated. In rev-vdW-DF2 it grew the metal in 13 of 15 that did (7 if every adsorbate crowds every other, and 4 in RPBE), though two of those were only a Cu precursor's own decomposition. The count stayed at 13 until more of nitrogen's steps were added, which made it 14, but that came after these results had been seen, so the gain is no test. It grew the metal in just 2 of 12 more that had been set aside as poorer tests. It grew a conducting nitride in 2 of 10 that did, and only from 450 °C. Of 28 that gave an oxide, another nitride or nothing, it wrongly grew the conductor in 11 (4 with that crowding), and nothing in 14. With O₂ or O₃ as the only co-reactant, all 12 processes of Co, Cu, Ni and W really gave oxides, but it gave the metal in 7. It was off by a mean 122 K (23% of the absolute temperature; +89 K with its sign) in 11 lowest reported temperatures of growth, most of all on the nitrides, against 79 K for guessing their median. In 11 temperatures of decomposition, many only bounds and none on Cu or Ni, it was off by 264 K (51%; +264 K), or 135 K (26%; +84 K) with graphite, against 66 K. Those figures count as 650 °C the 2 that didn't grow below that, and the 7 that didn't decompose (1 with graphite).", "Against the tabulated enthalpies of 26 whole reactions of 12 precursors (halides, carbonyls and RuO₄), for each molecule of precursor, the mean absolute error was 1.57 eV (47% of the mean size) in rev-vdW-DF2, 1.59 (47%) in r²SCAN+rVV10, 1.94 (57%) in optB88-vdW and 1.76 (52%) in RPBE. Every one was too far uphill in every method, so the methods' spread doesn't show this error. VASP repeated three of them in all but RPBE, and was a further 0.05 to 0.36 eV uphill (2% to 13% of the error). In rev-vdW-DF2, 93 differences between them of over 0.3 eV (5.1 on average) were 15% off, and 95% had the right sign. So rev-vdW-DF2 missed our pass mark (0.5 eV and 15%). For 3 that burn two precursors' ligands, the mean absolute error was 5.53 eV (8.9% of the mean size) in rev-vdW-DF2, 4.46 (7.1%) in r²SCAN+rVV10, 5.67 (9.1%) in optB88-vdW and 4.88 (7.8%) in RPBE. So rev-vdW-DF2 missed our pass mark (the same).", "Against 15 barriers of small molecules on Ru, Rh, Ir and NiAl, derived from measurements (three are those of functionals that match molecular beams, one of them RPBE), the mean absolute error was 0.41 eV (46% of the mean size) in rev-vdW-DF2, 0.50 (55%) in r²SCAN+rVV10, 0.35 (39%) in optB88-vdW and 0.16 (18%) in RPBE. On average rev-vdW-DF2 put the 7 from the gas 0.56 eV (77%) too low, the 5 splittings on the surface 0.29 eV (31%) too low and the 3 recombinations 0.28 eV (22%) too high. In rev-vdW-DF2, 29 differences between them of over 0.2 eV (0.87 on average) were 58% off, and 86% had the right sign. So rev-vdW-DF2 missed our pass mark (0.2 eV and 25%, with differences under 50% off and 85% right in sign). RPBE met it. Trends between faces are barely tested. No measured case had a halogen, a precursor or a large ligand, or was on Mo or a silicide.", "Against 9 binding energies of H, O and small molecules on Ru, Rh and Ir, derived from measurements, the mean absolute error was 0.33 eV (29% of the mean size) in rev-vdW-DF2, 0.49 (43%) in r²SCAN+rVV10, 0.33 (29%) in optB88-vdW and 0.29 (25%) in RPBE. In rev-vdW-DF2, all of them were too strong. RPBE's error is mostly that of NH₃ and two alkanes, which it binds too weakly or not at all. In rev-vdW-DF2, 7 differences between them of over 0.2 eV (0.61 on average) were 25% off, and 100% had the right sign. So rev-vdW-DF2 missed our pass mark (0.2 eV and 25%, with differences under 50% off and 85% right in sign). Trends between faces are barely tested. No measured case had a halogen, a precursor or a large ligand, or was on Mo or a compound."], "this_network": {"fragments": 93, "steps": {"with a saddle": 125, "with no saddle on their lowest proposed path": 1, "with an estimated top": 1, "dropped, since a fragment of theirs falls apart by itself": 1}, "layers": 17}, "how_steps_are_given": "Each functional's list is the reaction energy and the barrier (electronic, in eV), and log10 of the rate constant per second at 200, 300 and 400 °C. All are for the bare face, and count from reactants that lie apart, so crowding changes them. A rate is the constant times each reactant's coverage, and a landing's is for one site at its dose's pressure. The bonds and the prefactor are rev-vdW-DF2's, and the prefactor goes with the electronic barrier at 300 °C. The lists of fastest steps rank only scissions, chosen transfers and desorption, and not additions or most other reverse steps, which may be faster.", "cycle": {"simulation": "rev-vdW-DF2's at 400 °C", "outcome": "no growth of CuAl", "route": "A closed route for one unit of film, which doesn't run at any useful rate. It's pieced together from the commonest steps in any of that simulation's cycles, with a preference for taking up a co-reactant and for ordinary by-products.", "net": {"reaction": "Cu(P(CH3)3)(acac)(g) + [AlCl3]2(g) + 2 H2(g) → CuAl(s) + Al(acac)Cl2(g) + P(CH3)3(g) + 4 HCl(g)", "electronic energy, and free energy at 200, 300 and 400 °C with each gas at 1 bar, in eV": {"rev-vdW-DF2": [2.26, 0.9, 0.63, 0.36], "r²SCAN+rVV10": [2.37, 1.01, 0.74, 0.48], "optB88-vdW": [2.6, 1.24, 0.97, 0.7], "RPBE": [2.12, 0.76, 0.49, 0.22]}, "agreement": "The functionals agree on the sign at 300 °C, where they differ by up to 0.48 eV, or 68% of its mean size.", "by_other_methods": {"about": "Enthalpy at 298 K, partly from measurement. The gases and the solid's free atoms are in each method, in Gaussians, with rev-vdW-DF2's vibrations. The atoms condense by their elements' measured enthalpies of sublimation (CRC Handbook, 2000), and a compound forms from its elements in rev-vdW-DF2. It has no spin–orbit coupling, whose lowering of a heavy atom would put deposition further downhill. No rate or simulation uses it. Against the tabulated enthalpies of 12 reductions of gaseous halides and oxides by H₂, the mean absolute error was 0.46 eV (20% of the mean size) in ωB97M-V, 0.55 (23%) in ωB97M(2) and 0.35 (15%) in CCSD(T). So ωB97M-V missed our pass mark (0.5 eV and 15%). On the 26 reactions by which the slabs' methods were checked, the mean absolute error was 0.72 eV (21% of the mean size) in ωB97M-V, 0.85 (25%) in ωB97M(2) and 0.32 (9.4%) in CCSD(T). On the 3 that burn ligands, the mean absolute error was 1.68 eV (2.7% of the mean size) in ωB97M-V, 1.68 (2.7%) in ωB97M(2) and 0.32 (2.1%) in CCSD(T) (on the 1 that gave a value). No scored case had Rh or Ir.", "enthalpy_at_25_°C_eV": {"CCSD(T)": 2.7, "ωB97M-V": 2.43, "ωB97M(2)": 2.75}}}, "doses": [{"dose": "Cu(P(CH3)3)(acac)", "sum": "CuAl(s) + Cu(P(CH3)3)(acac)(g) → 2 Cu(s) + Al(acac)* + P(CH3)3(g)", "steps": [{"step": "Cu(P(CH3)3)(acac)(g) → Cu(P(CH3)3)(acac)*", "rev-vdW-DF2": [-3.27, 0.0, 3.7, 3.7, 3.6], "r²SCAN+rVV10": [-3.6, 0.0, 3.7, 3.7, 3.6], "optB88-vdW": [-3.49, 0.0, 3.7, 3.7, 3.6], "RPBE": [-1.33, 0.0, 3.7, 3.7, 3.6]}, {"step": "Cu(P(CH3)3)(acac)* → Cu(P(CH3)3)* + acac*", "rev-vdW-DF2": [-0.61, 0.29, 9.2, 9.8, 10.2], "r²SCAN+rVV10": [-0.53, 0.43, 7.8, 8.6, 9.2], "optB88-vdW": [-0.61, 0.24, 9.7, 10.2, 10.6], "RPBE": [-0.96, 0.07, 11.5, 11.7, 11.8], "bonds_at_the_saddle": "Cu–O 3.00 Å", "log10_prefactor": 12.3}, {"step": "Cu(P(CH3)3)* → Cu* + P(CH3)3*", "rev-vdW-DF2": [0.34, 0.83, 3.8, 5.4, 6.4], "r²SCAN+rVV10": [0.5, 0.99, 2.1, 4.0, 5.2], "optB88-vdW": [0.28, 0.77, 4.4, 5.8, 6.8], "RPBE": [0.43, 0.99, 2.1, 3.9, 5.2], "bonds_at_the_saddle": "Cu–P 3.75 Å", "log10_prefactor": 12.6}, {"step": "P(CH3)3* → P(CH3)3(g)", "rev-vdW-DF2": [1.37, 1.37, 2.6, 5.0, 6.5], "r²SCAN+rVV10": [1.52, 1.52, 1.0, 3.6, 5.4], "optB88-vdW": [1.42, 1.42, 2.0, 4.5, 6.1], "RPBE": [0.62, 0.62, 10.6, 11.5, 12.1], "log10_prefactor": 17.0}, {"step": "Cu* → Cu(s)", "reaction_energy_eV": {"rev-vdW-DF2": -0.56, "r²SCAN+rVV10": -0.84, "optB88-vdW": -0.5, "RPBE": -0.47}}, {"step": "CuAl(s) → Cu(s) + Al*", "reaction_energy_eV": {"rev-vdW-DF2": 0.6, "r²SCAN+rVV10": 0.85, "optB88-vdW": 0.48, "RPBE": 0.65}}, {"step": "Al* + acac* → Al(acac)*", "note": "Its top is the highest of several saddles.", "rev-vdW-DF2": [-0.51, 0.72, 4.9, 6.2, 7.2], "r²SCAN+rVV10": [-0.54, 0.8, 4.0, 5.5, 6.5], "optB88-vdW": [-0.51, 0.75, 4.5, 5.9, 6.9], "RPBE": [0.03, 0.57, 6.5, 7.5, 8.3], "bonds_at_the_saddle": "Al–O 1.79 Å", "log10_prefactor": 12.5}]}, {"dose": "AlCl3", "sum": "2 Cu(s) + Al(acac)* + [AlCl3]2(g) → 2 CuAl(s) + Al(acac)Cl2(g) + 4 Cl*", "steps": [{"step": "[AlCl3]2(g) → 2 AlCl3*", "rev-vdW-DF2": [-3.16, 0.0, 4.6, 3.9, 2.5], "r²SCAN+rVV10": [-3.32, 0.0, 4.7, 4.5, 3.7], "optB88-vdW": [-3.26, 0.0, 4.7, 4.1, 2.8], "RPBE": [-1.91, 0.0, 2.6, 1.1, 0.0]}, {"step": "AlCl3* → AlCl2* + Cl*", "times": "2", "rev-vdW-DF2": [0.15, 0.56, 7.0, 8.0, 8.7], "r²SCAN+rVV10": [0.25, 0.76, 4.9, 6.3, 7.2], "optB88-vdW": [0.13, 0.55, 7.1, 8.1, 8.8], "RPBE": [0.26, 0.75, 5.0, 6.4, 7.3], "bonds_at_the_saddle": "Al–Cl 2.87 Å", "log10_prefactor": 12.9}, {"step": "AlCl2* → AlCl* + Cl*", "times": "2", "rev-vdW-DF2": [0.0, 0.42, 8.9, 9.7, 10.2], "r²SCAN+rVV10": [0.17, 0.71, 5.9, 7.2, 8.1], "optB88-vdW": [-0.07, 0.31, 10.1, 10.6, 11.1], "RPBE": [-0.07, 0.23, 11.0, 11.4, 11.7], "bonds_at_the_saddle": "Al–Cl 3.27 Å", "log10_prefactor": 13.4}, {"step": "AlCl* → Al* + Cl*", "times": "2", "rev-vdW-DF2": [-0.11, 0.31, 9.3, 9.9, 10.3], "r²SCAN+rVV10": [-0.07, 0.44, 7.8, 8.7, 9.2], "optB88-vdW": [-0.15, 0.29, 9.5, 10.0, 10.4], "RPBE": [-0.2, 0.31, 9.2, 9.8, 10.2], "bonds_at_the_saddle": "Al–Cl 3.21 Å", "log10_prefactor": 12.6}, {"step": "Al(acac)* + Cl* → Al(acac)Cl*", "rev-vdW-DF2": [-0.55, 0.09, 11.1, 11.3, 11.4], "r²SCAN+rVV10": [-0.77, 0.12, 10.8, 11.0, 11.2], "optB88-vdW": [-0.53, 0.09, 11.1, 11.3, 11.4], "RPBE": [-0.64, 0.22, 9.7, 10.1, 10.4], "bonds_at_the_saddle": "Al–Cl 3.36 Å", "log10_prefactor": 12.0}, {"step": "Al(acac)Cl* + Cl* → Al(acac)Cl2*", "rev-vdW-DF2": [0.25, 0.28, 8.9, 9.4, 9.8], "r²SCAN+rVV10": [0.25, 0.33, 8.4, 9.0, 9.4], "optB88-vdW": [0.27, 0.29, 8.9, 9.4, 9.8], "RPBE": [0.47, 0.48, 6.8, 7.7, 8.3], "bonds_at_the_saddle": "Al–Cl 3.30 Å", "log10_prefactor": 11.9}, {"step": "Al(acac)Cl2* → Al(acac)Cl2(g)", "rev-vdW-DF2": [2.38, 2.38, -5.5, -1.1, 1.9], "r²SCAN+rVV10": [2.48, 2.48, -6.6, -2.0, 1.1], "optB88-vdW": [2.6, 2.6, -7.9, -3.1, 0.2], "RPBE": [0.49, 0.49, 13.0, 13.1, 13.1], "log10_prefactor": 19.8}, {"step": "Cu(s) + Al* → CuAl(s)", "times": "2", "reaction_energy_eV": {"rev-vdW-DF2": -0.6, "r²SCAN+rVV10": -0.85, "optB88-vdW": -0.48, "RPBE": -0.65}}]}, {"dose": "H2", "sum": "2 H2(g) + 4 Cl* → 4 HCl(g)", "steps": [{"step": "H2(g) → H2*", "times": "2", "rev-vdW-DF2": [-0.05, 0.0, 5.8, 5.7, 5.7], "r²SCAN+rVV10": [-0.05, 0.0, 5.8, 5.7, 5.7], "optB88-vdW": [-0.06, 0.0, 5.8, 5.7, 5.7], "RPBE": [0.01, 0.01, 5.8, 5.7, 5.7]}, {"step": "H2* → 2 H*", "times": "2", "rev-vdW-DF2": [-0.36, 0.49, 6.2, 6.9, 7.3], "r²SCAN+rVV10": [-0.34, 0.64, 4.6, 5.6, 6.2], "optB88-vdW": [-0.46, 0.47, 6.5, 7.1, 7.5], "RPBE": [-0.26, 0.63, 4.7, 5.7, 6.3], "bonds_at_the_saddle": "H–H 0.97 Å", "log10_prefactor": 11.2}, {"step": "Cl* + H* → HCl*", "times": "4", "rev-vdW-DF2": [1.66, 1.69, -4.7, -1.6, 0.5], "r²SCAN+rVV10": [1.69, 1.73, -5.1, -2.0, 0.2], "optB88-vdW": [1.81, 1.86, -6.5, -3.1, -0.8], "RPBE": [1.66, 1.71, -4.9, -1.8, 0.4], "bonds_at_the_saddle": "Cl–H 1.47 Å", "log10_prefactor": 13.2}, {"step": "HCl* → HCl(g)", "times": "4", "rev-vdW-DF2": [0.33, 0.33, 11.0, 11.5, 11.9], "r²SCAN+rVV10": [0.34, 0.34, 10.8, 11.4, 11.8], "optB88-vdW": [0.35, 0.35, 10.8, 11.4, 11.8], "RPBE": [-0.02, 0.0, 13.0, 13.1, 13.1], "log10_prefactor": 14.4}]}]}, "competing_reactions": {"fastest_steps_of_each_reactant_and_ligand": {"Cu(P(CH3)3)(acac)*": [{"step": "Cu(P(CH3)3)(acac)* → Cu(P(CH3)3)* + acac*", "values": "as above"}, {"step": "Cu(P(CH3)3)(acac)* → Cu(CH3C(O)CHC(CH2)O)(P(CH3)3)* + H*", "rev-vdW-DF2": [-0.7, 0.63, 6.4, 7.3, 8.0], "r²SCAN+rVV10": [-0.66, 0.73, 5.3, 6.4, 7.2], "optB88-vdW": [-0.79, 0.57, 7.0, 7.8, 8.4], "RPBE": [-0.48, 0.76, 5.0, 6.2, 7.0], "bonds_at_the_saddle": "C–H 1.60 Å", "log10_prefactor": 12.8}, {"step": "Cu(P(CH3)3)(acac)* → Cu(acac)* + P(CH3)3*", "rev-vdW-DF2": [-0.35, 0.76, 4.5, 5.9, 6.9], "r²SCAN+rVV10": [-0.25, 0.8, 4.2, 5.6, 6.6], "optB88-vdW": [-0.4, 0.76, 4.6, 6.0, 6.9], "RPBE": [-0.18, 0.85, 3.6, 5.2, 6.2], "bonds_at_the_saddle": "Cu–P 3.60 Å", "log10_prefactor": 12.6}, {"step": "Cu(P(CH3)3)(acac)* → Cu(P(CH3)3)(acac)(g)", "rev-vdW-DF2": [3.27, 3.27, -15.6, -9.6, -5.5], "r²SCAN+rVV10": [3.6, 3.6, -19.1, -12.6, -8.0], "optB88-vdW": [3.49, 3.49, -17.9, -11.5, -7.1], "RPBE": [1.33, 1.33, 5.1, 7.4, 9.1], "log10_prefactor": 19.1}], "AlCl3*": [{"step": "AlCl3* → AlCl2* + Cl*", "values": "as above"}, {"step": "AlCl3* → AlCl3(g)", "rev-vdW-DF2": [2.21, 2.21, -6.3, -2.4, 0.3], "r²SCAN+rVV10": [2.38, 2.38, -8.1, -3.8, -0.9], "optB88-vdW": [2.28, 2.28, -7.0, -3.0, -0.2], "RPBE": [1.41, 1.41, 2.2, 4.6, 6.3], "log10_prefactor": 17.1}], "H2*": [{"step": "H2* → H2(g)", "rev-vdW-DF2": [0.05, 0.05, 12.0, 12.0, 11.9], "r²SCAN+rVV10": [0.05, 0.05, 12.1, 12.0, 11.9], "optB88-vdW": [0.06, 0.06, 11.9, 11.9, 11.8], "RPBE": [-0.01, 0.0, 12.7, 12.5, 12.4], "log10_prefactor": 12.4}, {"step": "H2* → 2 H*", "values": "as above"}], "acac*": [{"step": "acac* → CH3CCHC(CH3)O* + O*", "rev-vdW-DF2": [-0.55, 0.29, 8.9, 9.3, 9.7], "r²SCAN+rVV10": [-0.32, 0.53, 6.4, 7.3, 7.9], "optB88-vdW": [-0.67, 0.15, 10.4, 10.6, 10.7], "RPBE": [-0.16, 0.64, 5.2, 6.2, 7.0], "bonds_at_the_saddle": "C–O 1.98 Å", "log10_prefactor": 11.9}, {"step": "acac* → CH3C(CH)O* + CH3CO*", "rev-vdW-DF2": [0.01, 0.48, 7.0, 7.8, 8.3], "r²SCAN+rVV10": [0.18, 0.67, 5.0, 6.1, 6.9], "optB88-vdW": [-0.09, 0.38, 8.1, 8.6, 9.1], "RPBE": [0.03, 0.72, 4.4, 5.7, 6.5], "bonds_at_the_saddle": "C–C 2.10 Å", "log10_prefactor": 12.0}, {"step": "acac* → CH3C(O)CHC(CH2)O* + H*", "rev-vdW-DF2": [-0.42, 0.75, 5.1, 6.1, 6.9], "r²SCAN+rVV10": [-0.36, 0.93, 3.2, 4.6, 5.6], "optB88-vdW": [-0.51, 0.71, 5.5, 6.5, 7.2], "RPBE": [-0.21, 1.14, 0.9, 2.7, 4.0], "bonds_at_the_saddle": "C–H 1.64 Å", "log10_prefactor": 12.8}], "P(CH3)3*": [{"step": "P(CH3)3* → P(CH3)3(g)", "values": "as above"}, {"step": "P(CH3)3* → P(CH3)2* + CH3*", "rev-vdW-DF2": [-0.59, 1.73, -4.1, -1.0, 1.2], "r²SCAN+rVV10": [-0.48, 1.98, -6.8, -3.2, -0.7], "optB88-vdW": [-0.68, 1.69, -3.8, -0.7, 1.4], "RPBE": [-0.58, 1.86, -5.6, -2.2, 0.2], "bonds_at_the_saddle": "C–P 2.41 Å", "log10_prefactor": 14.2}]}, "the_precursor_alone": {"about": "One dose and purge of the precursor on the clean face at 400 °C, in rev-vdW-DF2's simulation.", "gases_given_off_less_taken_up_per_nm2": {"Cu(P(CH3)3)(acac)(g)": -7.1, "P(CH3)3(g)": 7.1, "H2(g)": 3.1, "CH2CHCHCCH2(g)": 2.5, "CH3CHO(g)": 1.6, "CH3C(O)CHCCH2(g)": 0.53, "CH3CCH(g)": 0.48}, "left_on_each_nm2": {"O*": 8.2, "Cu*": 1.9, "Al(acac)*": 1.9, "CHCC*": 1.2}, "one_of_its_routes": "13/5 CuAl(s) + Cu(P(CH3)3)(acac)(g) → 2/5 Cu9Al4(s) + Al(acac)* + P(CH3)3(g)", "steps": [{"step": "Cu(P(CH3)3)(acac)(g) → Cu(P(CH3)3)(acac)*", "values": "as above"}, {"step": "Cu(P(CH3)3)(acac)* → Cu(P(CH3)3)* + acac*", "values": "as above"}, {"step": "Cu(P(CH3)3)* → Cu* + P(CH3)3*", "values": "as above"}, {"step": "P(CH3)3* → P(CH3)3(g)", "values": "as above"}, {"step": "Cu* → Cu(s)", "values": "as above"}, {"step": "9/5 CuAl(s) → 1/5 Cu9Al4(s) + Al*", "times": "13/9", "reaction_energy_eV": {"rev-vdW-DF2": 0.4, "r²SCAN+rVV10": 0.63, "optB88-vdW": 0.31, "RPBE": 0.45}}, {"step": "Al* + acac* → Al(acac)*", "values": "as above"}, {"step": "9/4 Cu(s) + Al* → 1/4 Cu9Al4(s)", "times": "4/9", "reaction_energy_eV": {"rev-vdW-DF2": -0.84, "r²SCAN+rVV10": -1.13, "optB88-vdW": -0.69, "RPBE": -0.91}}]}, "by_thermodynamics": {"about": "Each reactant's most favourable overall reaction by itself or with the film, whatever its rate, among the calculated solids and this network's gases, by rev-vdW-DF2's free energy at 300 °C.", "Cu(P(CH3)3)(acac)": {"reaction": "73/5 CuAl(s) + Cu(P(CH3)3)(acac)(g) → 26/15 Cu9Al4(s) + 2/3 Al2O3(s) + 4/3 Al4C3(s) + AlP(s) + 4 CH4(g)", "electronic energy, and free energy at 200, 300 and 400 °C with each gas at 1 bar, in eV": {"rev-vdW-DF2": [-10.43, -11.94, -12.18, -12.42], "r²SCAN+rVV10": [-11.51, -13.02, -13.25, -13.5], "optB88-vdW": [-11.42, -12.92, -13.16, -13.41], "RPBE": [-7.88, -9.38, -9.62, -9.86]}, "agreement": "The functionals agree on the sign at 300 °C, where they differ by up to 3.63 eV, or 30% of its mean size."}, "AlCl3": {"reaction": "AlCl3(g) → 1/2 [AlCl3]2(g)", "electronic energy, and free energy at 200, 300 and 400 °C with each gas at 1 bar, in eV": {"rev-vdW-DF2": [-0.63, -0.22, -0.14, -0.06], "r²SCAN+rVV10": [-0.72, -0.3, -0.23, -0.15], "optB88-vdW": [-0.65, -0.24, -0.16, -0.08], "RPBE": [-0.46, -0.05, 0.03, 0.11]}, "agreement": "The functionals disagree on the sign at 300 °C, where they differ by up to 0.26 eV, or 186% of its mean size."}, "H2": "none"}, "decomposition_in_the_gas": {"method": "Single points in Gaussian bases in our DFT code, on PBE0-D3(BJ) structures, for the single steps that a search with the learned potential OrbMol-v2 found likeliest. Saddles have transition-state theory's rates, and bonds that break without one a ceiling, from rejoining at every collision. The rates are for 10 Pa of the vapour in 100 Pa of N2, and are forward ones alone, so less is lost where the products rejoin. Surfaces, chains and routes of several steps aren't counted, and can be far faster. Against 5 measured rates of silanes' and aluminium alkyls' eliminations at high pressure, the rates were off by a mean factor of 18.1 in ωB97M-V, 19.8 in PBE0-D3(BJ) and 86.0 in r²SCAN-D4. As free-energy barriers, in ωB97M-V, 8 differences between them of over 0.2 eV (0.68 on average) were 29% off, and 100% had the right sign. So ωB97M-V missed our pass mark (tenfold, with differences under 50% off and 85% right in sign). No transition metal's rate was checked, nor the slowing at low pressure. These rates aren't in the simulation.", "Cu(P(CH3)3)(acac)": {"fastest_at_400_°C": "Cu(P(CH3)3)(acac) → Cu(acac) + P(CH3)3", "log10 of a ceiling on the calculated channels' forward rate per second at 200, 300 and 400 °C": {"ωB97M-V": [-0.7, 2.6, 4.8], "PBE0-D3(BJ)": [-2.0, 1.4, 3.9], "r²SCAN-D4": [-4.5, -0.6, 2.1], "ωB97M(2)": [-3.0, 0.6, 3.1], "CCSD(T)": [-1.6, 1.8, 4.1]}}, "AlCl3": {"fastest_at_400_°C": "AlCl3 → AlCl2 + Cl", "log10 of a ceiling on the calculated channels' forward rate per second at 200, 300 and 400 °C": {"ωB97M-V": [-40.4, -30.4, -24.0], "PBE0-D3(BJ)": [-38.6, -28.8, -22.6], "r²SCAN-D4": [-38.8, -29.1, -22.9], "ωB97M(2)": [-39.3, -29.6, -23.4], "CCSD(T)": [-39.3, -29.6, -23.4]}, "notes_on_the_results": {"doubts": ["The splitting of Al2Cl6 isn't counted as decomposition. In ωB97M-V, 0.134% of the formula units in 10 Pa are single AlCl3 at 100 °C, and 99.8% at 400 °C. The total lacks their reactions with each other, and the oligomers' own channels."]}}, "H2": {"fastest_at_400_°C": "H2 → 2 H", "log10 of a ceiling on the calculated channels' forward rate per second at 200, 300 and 400 °C": {"ωB97M-V": [-39.8, -31.6, -25.8], "PBE0-D3(BJ)": [-38.0, -30.1, -24.5], "r²SCAN-D4": [-39.4, -31.3, -25.6], "ωB97M(2)": [-39.8, -31.6, -25.8], "CCSD(T)": [-40.2, -31.9, -26.1]}}}}, "simulated_growth": {"about": "Simulated every 25 °C. Growth is the metal's atoms a nm² in the last cycle, and counts from 0.15. It's unlimited, as in chemical vapour deposition, if it's over 30 or if a dose of the precursor by itself still deposits over a quarter as much after 200 to 1,900 s of it, on the shared steps, which lack any traps or routes that this cycle's add. That deposit may then still be changing, by tenfold or more. What one reactant deposits otherwise is named at about that share, and etching is a net loss of the metal. Such rates assume an endless supply of gas. Self-limited growth needn't be saturated, since the cycle may clear the residues that stop a reactant by itself. A window is where growth is self-limited, the metal's share of the deposit is within 9 at.% of the film's, the precursor doesn't go on depositing with its residues, and no foreign solid is named. One is named only if it's favoured at the end of every dose (in unlimited growth, of the precursor's), among the elements and the incomplete set of compounds, nearly all binary, that were calculated. The face also has to hold over one atom a nm² of each of its foreign elements, even if only in whole ligands, so a solid may be favoured within a window too. Of several, the one that gains most for each of its atoms is named, though another may be more stable. All four functionals put every checked deposition from a halide, a carbonyl or RuO4 too far uphill, by about half of its enthalpy's mean size, so a lack of growth, or etching, may be false even where they agree.", "doubt": "Any metal from the precursor by itself grows at this compound face's rates, though it would soon cover the face, so such growth may be false. The precursor's carbon has no sink in the model's main runs, so any that stays shuts the face, and limits the growth by assumption. A lack of deposition by the precursor alone, or a window's upper end, is therefore no sign that it's stable. In the other limit, if its carbon can also become graphite with no barrier, which may be too easy, the precursor alone still stops up to 650 °C in rev-vdW-DF2. Other residues, or fragments that don't reach bare C, can still shut the face, so that is no sign of stability either. Near or below the simulated amounts of O*, DFT's layers rebuild the face or react, so their saturation is unsure, and a real face may go on reacting.", "rev-vdW-DF2": {"outcomes": {"50 to 325 °C": "no growth of CuAl, with solid Al2O3 favoured", "350 to 550 °C": "no growth of CuAl", "575 to 600 °C": "etching", "625 to 650 °C": "etching; a dose converts or removes nearly all of the main solid within reach, so the amounts may depend on that assumed depth"}, "°C": [100, 150, 200, 250, 300, 350, 400], "Cu in a cycle": [0, 0.0096, 0, 0, -0.0096, 0, 0], "Al in a cycle": [0, 0, 0, 0, -0.011, 0, 0], "Cu from the precursor alone, with no sink for its carbon": [0, 0, 0, 0, 0, 0, 0.0051], "Cu from the precursor alone, if its residues can form solids, and its carbon graphite, with no barrier": [0, 0, 0, 0, 0, 0, 0.0064], "still_changing_in_the_last_cycle": "350 °C", "where_the_film_loses_almost_only_Al,_which_can't_last": "325 °C", "C left in broken ligands by its first dose": [11, 11, 10, 9.6, 4.0, 3.9, 3.6], "at_400_°C_where_the_cycles_give_no_growth": {"left_on_each_nm2": {"O*": 11, "Cu*": 8.2, "Cl*": 3.7}, "most_limiting_step": "OH* + H* → H2O*, in the dose and purge of H2. Its barrier on the bare face is 1.30 eV. Made ten times faster both ways, it raises the growth a few cycles later from 0.0008 to 0.006, the most of 31 tried that pile up no residue. Over the last 20 of 200 more cycles the mean growth is 0.0073 with that haste, and 0.0008 without."}}, "r²SCAN+rVV10": {"outcomes": {"50 to 525 °C": "no growth of CuAl, with solid Al2O3 favoured", "550 to 625 °C": "no growth of CuAl", "650 °C": "self-limited growth, off the film's composition"}, "°C": [100, 150, 200, 250, 300, 350, 400], "Cu in a cycle": [0, 0.0054, 0.0073, 0.016, 0, 0.0088, 0], "Al in a cycle": [0, 0, 0, -0.0071, 0, 0.006, 0], "Cu from the precursor alone, with no sink for its carbon": [0, 0, 0, 0, 0.0054, 0, 0], "Cu from the precursor alone, if its residues can form solids, and its carbon graphite, with no barrier": [0, 0, 0, 0, 0.0055, 0, 0], "still_changing_in_the_last_cycle": "50, 200, 250 to 275, 375 to 400 and 525 °C", "earlier_cycles_that_did_grow_where_the_last_doesn't,_if_ten_or_more": {"200 °C": 39, "225 °C": 30}, "C left in broken ligands by its first dose": [3.7, 14, 13, 12, 11, 5.0, 3.4], "at_400_°C_where_the_cycles_give_no_growth": {"left_on_each_nm2": {"O*": 11, "Cl*": 2.0, "Cu*": 0.3}, "most_limiting_step": "None was confirmed. Making Cl* + H* → HCl* ten times faster both ways raises the growth a few cycles later from 0.0012 to 0.0082, the most of 19 tried that pile up no residue, but that gain fades. Over the last 20 of 200 more cycles the mean growth is 0.00081 with that haste, and 0.0006 without. No other step was followed so long."}}, "optB88-vdW": {"outcomes": {"50 to 300 °C": "no growth of CuAl, with solid Al2O3 favoured", "325 to 525 °C": "no growth of CuAl", "550 to 600 °C": "etching", "625 to 650 °C": "etching; a dose converts or removes nearly all of the main solid within reach, so the amounts may depend on that assumed depth"}, "°C": [100, 150, 200, 250, 300, 350, 400], "Cu in a cycle": [0, 0, 0, 0, 0, 0, 0], "Al in a cycle": [0, 0, 0, 0, -0.017, 0, 0], "Cu from the precursor alone, with no sink for its carbon": [0, 0, 0, 0, 0, 0, 0], "Cu from the precursor alone, if its residues can form solids, and its carbon graphite, with no barrier": [0, 0, 0, 0, 0, 0, 0], "still_changing_in_the_last_cycle": "300 °C", "where_the_film_loses_almost_only_Al,_which_can't_last": "275 °C", "C left in broken ligands by its first dose": [11, 9.8, 9.7, 8.4, 4.6, 3.7, 3.6], "at_400_°C_where_the_cycles_give_no_growth": {"left_on_each_nm2": {"O*": 11, "Cu*": 8.2, "Cl*": 5.9}, "most_limiting_step": "OH* + H* → H2O*, in the dose and purge of H2. Its barrier on the bare face is 1.41 eV. Made ten times faster both ways, it raises the growth a few cycles later from 8.6e-05 to 0.00029, the most of 33 tried that pile up no residue. Over the last 20 of 200 more cycles the mean growth is 0.00079 with that haste, and 8.6e-05 without."}}, "RPBE": {"outcomes": {"50 °C": "no growth of CuAl, with solid Al2O3 favoured", "75 to 250 °C": "no growth of CuAl, with solid C favoured", "275 °C": "no growth of CuAl, with solid Al2O3 favoured", "300 to 400 °C": "no growth of CuAl", "425 to 475 °C": "etching", "500 to 650 °C": "etching; a dose converts or removes nearly all of the main solid within reach, so the amounts may depend on that assumed depth"}, "°C": [100, 150, 200, 250, 300, 350, 400], "Cu in a cycle": [0, 0, -0.015, 0, 0, 0, -0.061], "Al in a cycle": [0, 0, -0.016, 0, 0, 0, -0.061], "Cu from the precursor alone, with no sink for its carbon": [0, 0, 0, 0, 0, 0, 0], "Cu from the precursor alone, if its residues can form solids, and its carbon graphite, with no barrier": [0, 0, 0, 0, 0, 0, 0], "still_changing_in_the_last_cycle": "200 to 225 and 300 °C", "where_the_film_loses_almost_only_Al,_which_can't_last": "275 °C", "C left in broken ligands by its first dose": [5.4, 9.0, 8.8, 8.0, 7.1, 1.2, 1.9], "at_400_°C_where_the_cycles_give_no_growth": {"left_on_each_nm2": {"Cu*": 8.2, "O*": 8.2, "Cl*": 3.6, "CuCl*": 0.09}}}, "rev-vdW-DF2, if every adsorbate crowds every other": {"50 to 375 °C": "no growth of CuAl, with solid Al2O3 favoured", "400 to 600 °C": "no growth of CuAl", "625 to 650 °C": "etching"}, "rev-vdW-DF2, if a metal atom can join or leave the film with one halogen, as at a kink": {"50 to 325 °C": "no growth of CuAl, with solid Al2O3 favoured", "350 to 550 °C": "no growth of CuAl", "575 to 600 °C": "etching", "625 to 650 °C": "etching; a dose converts or removes nearly all of the main solid within reach, so the amounts may depend on that assumed depth"}}, "one_simulated_cycle": {"about": "Cycle 56 of rev-vdW-DF2's simulation at 400 °C, on each nm². Only the largest amounts are given.", "doses": [{"dose": "Cu(P(CH3)3)(acac)", "gases_given_off_less_taken_up": {}, "left_after_its_purge": {"O*": 11, "Cu*": 8.2, "Cl*": 3.7}, "change_in_solids": {}}, {"dose": "AlCl3", "gases_given_off_less_taken_up": {"AlCl(g)": 0.77, "AlCl3(g)": -0.75, "[AlCl3]2(g)": -0.0099}, "left_after_its_purge": {"O*": 11, "Cu*": 8.2, "Cl*": 5.2}, "change_in_solids": {"Cu(s)": -0.026}}, {"dose": "H2", "gases_given_off_less_taken_up": {"HCl(g)": 1.5, "H2(g)": -0.77}, "left_after_its_purge": {"O*": 11, "Cu*": 8.2, "Cl*": 3.7}, "change_in_solids": {"Cu(s)": 0.026}}]}, "simulated_window_up_to_400_°C": {"rev-vdW-DF2": "none", "r²SCAN+rVV10": "none", "optB88-vdW": "none", "RPBE": "none", "agreement": "No functional has one.", "rev-vdW-DF2, if every adsorbate crowds every other": "none", "rev-vdW-DF2, if a metal atom can join or leave the film with one halogen, as at a kink": "none"}}